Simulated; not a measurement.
{"series": "Responses to fields and strains: AlN with 8 Zn on cation sites and 8 Zr on cation sites, in a cell of 48 formula units, as a film", "what_changes": "the strain", "about": "These values are gathered from the members' own records, and the series may have further members that aren't given here. A pair of members is compared in the methods that have both. The methods disagree on it if two put it in opposite orders, each by more than any stated margin, and it's otherwise too close to tell if one is within that margin. Signs are counted likewise. A percentage is null where the mean size is within the margin. Agreement between methods doesn't show that they're right.", "quantities": [{"quantity": "the wurtzite phase's static permittivity along c", "methods_and_checks": ["DFT, for one domain at 0 K, from structures that the learned potential PET-MAD proposed. Each functional has its own relaxations. Against measurements, the static permittivity of stress-free cells in r²SCAN+rVV10 had errors of −35 to +15% (9 values) in AlN and its alloys."], "members": [{"member": "-3%", "r²SCAN+rVV10": 12.62, "r²SCAN": 12.68, "PBEsol": 13.56, "LDA": 13.28}, {"member": "-2%", "r²SCAN+rVV10": 12.93, "r²SCAN": 13.03, "PBEsol": 13.93, "LDA": 13.58}, {"member": "-1%", "r²SCAN+rVV10": 13.32, "r²SCAN": 13.43, "PBEsol": 14.37, "LDA": 13.99}, {"member": "0%", "r²SCAN+rVV10": 13.8, "r²SCAN": 13.9, "PBEsol": 14.91, "LDA": 14.53}, {"member": "1%", "r²SCAN+rVV10": 14.36, "r²SCAN": 14.44, "PBEsol": 15.58, "LDA": 15.21}, {"member": "2%", "r²SCAN+rVV10": 15.0, "r²SCAN": 15.05, "PBEsol": 16.35, "LDA": 15.93}, {"member": "3%", "r²SCAN+rVV10": 15.68, "r²SCAN": 15.71, "PBEsol": 17.16, "LDA": 16.68}], "agreement": {"margin": 0.05, "all methods": {"on_each_member's_sign": {"agree": 7, "disagree": 0}, "on_each_pair's_order": {"agree": 21, "disagree": 0}}, "r²SCAN against r²SCAN+rVV10": {"on_each_member's_sign": {"agree": 7, "disagree": 0}, "on_each_pair's_order": {"agree": 21, "disagree": 0}, "mean_difference": 0.0757, "mean_absolute_difference_as_percent_of_the_mean_size": 0.5, "mean_absolute_difference_in_changes_between_members_as_percent_of_their_mean_size": 2.6}, "PBEsol against r²SCAN+rVV10": {"on_each_member's_sign": {"agree": 7, "disagree": 0}, "on_each_pair's_order": {"agree": 21, "disagree": 0}, "mean_difference": 1.16, "mean_absolute_difference_as_percent_of_the_mean_size": 8.3, "mean_absolute_difference_in_changes_between_members_as_percent_of_their_mean_size": 17.3}, "LDA against r²SCAN+rVV10": {"on_each_member's_sign": {"agree": 7, "disagree": 0}, "on_each_pair's_order": {"agree": 21, "disagree": 0}, "mean_difference": 0.784, "mean_absolute_difference_as_percent_of_the_mean_size": 5.6, "mean_absolute_difference_in_changes_between_members_as_percent_of_their_mean_size": 12.3}}}, {"quantity": "the wurtzite phase's e33, in C/m²", "methods_and_checks": ["DFT, for one domain at 0 K, from structures that the learned potential PET-MAD proposed. Each functional has its own relaxations. Against measurements, the constants e of stress-free cells in r²SCAN+rVV10 had errors of −13 to +24% (14 values) in AlN and its alloys."], "members": [{"member": "-3%", "r²SCAN+rVV10": 1.4, "r²SCAN": 1.34, "PBEsol": 1.5, "LDA": 1.55}, {"member": "-2%", "r²SCAN+rVV10": 1.59, "r²SCAN": 1.53, "PBEsol": 1.69, "LDA": 1.76}, {"member": "-1%", "r²SCAN+rVV10": 1.82, "r²SCAN": 1.75, "PBEsol": 1.93, "LDA": 2.02}, {"member": "0%", "r²SCAN+rVV10": 2.09, "r²SCAN": 2.01, "PBEsol": 2.22, "LDA": 2.33}, {"member": "1%", "r²SCAN+rVV10": 2.37, "r²SCAN": 2.29, "PBEsol": 2.54, "LDA": 2.65}, {"member": "2%", "r²SCAN+rVV10": 2.65, "r²SCAN": 2.57, "PBEsol": 2.85, "LDA": 2.93}, {"member": "3%", "r²SCAN+rVV10": 2.92, "r²SCAN": 2.85, "PBEsol": 3.14, "LDA": 3.2}], "agreement": {"margin": 0.015, "all methods": {"on_each_member's_sign": {"agree": 7, "disagree": 0}, "on_each_pair's_order": {"agree": 21, "disagree": 0}}, "r²SCAN against r²SCAN+rVV10": {"on_each_member's_sign": {"agree": 7, "disagree": 0}, "on_each_pair's_order": {"agree": 21, "disagree": 0}, "mean_difference": -0.0714, "mean_absolute_difference_as_percent_of_the_mean_size": 3.4, "mean_absolute_difference_in_changes_between_members_as_percent_of_their_mean_size": 1.5}, "PBEsol against r²SCAN+rVV10": {"on_each_member's_sign": {"agree": 7, "disagree": 0}, "on_each_pair's_order": {"agree": 21, "disagree": 0}, "mean_difference": 0.147, "mean_absolute_difference_as_percent_of_the_mean_size": 6.9, "mean_absolute_difference_in_changes_between_members_as_percent_of_their_mean_size": 8.6}, "LDA against r²SCAN+rVV10": {"on_each_member's_sign": {"agree": 7, "disagree": 0}, "on_each_pair's_order": {"agree": 21, "disagree": 0}, "mean_difference": 0.229, "mean_absolute_difference_as_percent_of_the_mean_size": 10.8, "mean_absolute_difference_in_changes_between_members_as_percent_of_their_mean_size": 9.5}}}, {"quantity": "the wurtzite phase's d33 with its plane clamped, in pm/V", "methods_and_checks": ["DFT, for one domain at 0 K, from structures that the learned potential PET-MAD proposed. Each functional has its own relaxations. Against measurements, the constants d of stress-free cells in r²SCAN+rVV10 had errors of −22 to +28% (9 values) in AlN and its alloys."], "members": [{"member": "-3%", "r²SCAN+rVV10": 4.11, "r²SCAN": 4.0, "PBEsol": 4.76, "LDA": 4.65}, {"member": "-2%", "r²SCAN+rVV10": 5.04, "r²SCAN": 4.89, "PBEsol": 5.82, "LDA": 5.72}, {"member": "-1%", "r²SCAN+rVV10": 6.27, "r²SCAN": 6.06, "PBEsol": 7.26, "LDA": 7.21}, {"member": "0%", "r²SCAN+rVV10": 7.85, "r²SCAN": 7.56, "PBEsol": 9.18, "LDA": 9.18}, {"member": "1%", "r²SCAN+rVV10": 9.74, "r²SCAN": 9.39, "PBEsol": 11.56, "LDA": 11.45}, {"member": "2%", "r²SCAN+rVV10": 11.85, "r²SCAN": 11.49, "PBEsol": 14.16, "LDA": 13.72}, {"member": "3%", "r²SCAN+rVV10": 14.26, "r²SCAN": 13.89, "PBEsol": 17.14, "LDA": 16.46}], "agreement": {"margin": 0.05, "all methods": {"on_each_member's_sign": {"agree": 7, "disagree": 0}, "on_each_pair's_order": {"agree": 21, "disagree": 0}}, "r²SCAN against r²SCAN+rVV10": {"on_each_member's_sign": {"agree": 7, "disagree": 0}, "on_each_pair's_order": {"agree": 21, "disagree": 0}, "mean_difference": -0.263, "mean_absolute_difference_as_percent_of_the_mean_size": 3.1, "mean_absolute_difference_in_changes_between_members_as_percent_of_their_mean_size": 2.8}, "PBEsol against r²SCAN+rVV10": {"on_each_member's_sign": {"agree": 7, "disagree": 0}, "on_each_pair's_order": {"agree": 21, "disagree": 0}, "mean_difference": 1.54, "mean_absolute_difference_as_percent_of_the_mean_size": 18.2, "mean_absolute_difference_in_changes_between_members_as_percent_of_their_mean_size": 22.3}, "LDA against r²SCAN+rVV10": {"on_each_member's_sign": {"agree": 7, "disagree": 0}, "on_each_pair's_order": {"agree": 21, "disagree": 0}, "mean_difference": 1.32, "mean_absolute_difference_as_percent_of_the_mean_size": 15.7, "mean_absolute_difference_in_changes_between_members_as_percent_of_their_mean_size": 17.1}}}, {"quantity": "the wurtzite phase's thickness coupling kt², in %", "methods_and_checks": ["DFT, for one domain at 0 K, from structures that the learned potential PET-MAD proposed. Each functional has its own relaxations. Against measurements, the coupling of stress-free cells in r²SCAN+rVV10 had errors of −4 to +94% (7 values) in AlN and its alloys."], "members": [{"member": "-3%", "r²SCAN+rVV10": 4.9, "r²SCAN": 4.6, "PBEsol": 5.6, "LDA": 5.8}, {"member": "-2%", "r²SCAN+rVV10": 6.5, "r²SCAN": 6.1, "PBEsol": 7.4, "LDA": 7.7}, {"member": "-1%", "r²SCAN+rVV10": 8.8, "r²SCAN": 8.2, "PBEsol": 9.9, "LDA": 10.5}, {"member": "0%", "r²SCAN+rVV10": 11.8, "r²SCAN": 11.0, "PBEsol": 13.4, "LDA": 14.2}, {"member": "1%", "r²SCAN+rVV10": 15.4, "r²SCAN": 14.4, "PBEsol": 17.6, "LDA": 18.4}, {"member": "2%", "r²SCAN+rVV10": 19.1, "r²SCAN": 18.2, "PBEsol": 21.8, "LDA": 22.2}, {"member": "3%", "r²SCAN+rVV10": 23.1, "r²SCAN": 22.1, "PBEsol": 26.1, "LDA": 26.3}], "agreement": {"margin": 0.15, "all methods": {"on_each_member's_sign": {"agree": 7, "disagree": 0}, "on_each_pair's_order": {"agree": 21, "disagree": 0}}, "r²SCAN against r²SCAN+rVV10": {"on_each_member's_sign": {"agree": 7, "disagree": 0}, "on_each_pair's_order": {"agree": 21, "disagree": 0}, "mean_difference": -0.714, "mean_absolute_difference_as_percent_of_the_mean_size": 5.6, "mean_absolute_difference_in_changes_between_members_as_percent_of_their_mean_size": 4.2}, "PBEsol against r²SCAN+rVV10": {"on_each_member's_sign": {"agree": 7, "disagree": 0}, "on_each_pair's_order": {"agree": 21, "disagree": 0}, "mean_difference": 1.74, "mean_absolute_difference_as_percent_of_the_mean_size": 13.6, "mean_absolute_difference_in_changes_between_members_as_percent_of_their_mean_size": 13.4}, "LDA against r²SCAN+rVV10": {"on_each_member's_sign": {"agree": 7, "disagree": 0}, "on_each_pair's_order": {"agree": 21, "disagree": 0}, "mean_difference": 2.21, "mean_absolute_difference_as_percent_of_the_mean_size": 17.3, "mean_absolute_difference_in_changes_between_members_as_percent_of_their_mean_size": 13.9}}}, {"quantity": "the wurtzite phase's C33, in GPa", "methods_and_checks": ["DFT, for one domain at 0 K, from structures that the learned potential PET-MAD proposed. Each functional has its own relaxations. Against measurements, the stiffness of stress-free cells in r²SCAN+rVV10 had errors of −16 to +14% (19 values) in AlN and its alloys."], "members": [{"member": "-3%", "r²SCAN+rVV10": 340.0, "r²SCAN": 336.0, "PBEsol": 315.0, "LDA": 334.0}, {"member": "-2%", "r²SCAN+rVV10": 315.0, "r²SCAN": 313.0, "PBEsol": 291.0, "LDA": 307.0}, {"member": "-1%", "r²SCAN+rVV10": 290.0, "r²SCAN": 289.0, "PBEsol": 266.0, "LDA": 280.0}, {"member": "0%", "r²SCAN+rVV10": 266.0, "r²SCAN": 266.0, "PBEsol": 242.0, "LDA": 253.0}, {"member": "1%", "r²SCAN+rVV10": 243.0, "r²SCAN": 244.0, "PBEsol": 220.0, "LDA": 231.0}, {"member": "2%", "r²SCAN+rVV10": 224.0, "r²SCAN": 224.0, "PBEsol": 201.0, "LDA": 213.0}, {"member": "3%", "r²SCAN+rVV10": 205.0, "r²SCAN": 205.0, "PBEsol": 183.0, "LDA": 194.0}], "agreement": {"margin": 1.5, "all methods": {"on_each_member's_sign": {"agree": 7, "disagree": 0}, "on_each_pair's_order": {"agree": 21, "disagree": 0}}, "r²SCAN against r²SCAN+rVV10": {"on_each_member's_sign": {"agree": 7, "disagree": 0}, "on_each_pair's_order": {"agree": 21, "disagree": 0}, "mean_difference": -0.857, "mean_absolute_difference_as_percent_of_the_mean_size": 0.4, "mean_absolute_difference_in_changes_between_members_as_percent_of_their_mean_size": 3.2}, "PBEsol against r²SCAN+rVV10": {"on_each_member's_sign": {"agree": 7, "disagree": 0}, "on_each_pair's_order": {"agree": 21, "disagree": 0}, "mean_difference": -23.6, "mean_absolute_difference_as_percent_of_the_mean_size": 8.8, "mean_absolute_difference_in_changes_between_members_as_percent_of_their_mean_size": 1.9}, "LDA against r²SCAN+rVV10": {"on_each_member's_sign": {"agree": 7, "disagree": 0}, "on_each_pair's_order": {"agree": 21, "disagree": 0}, "mean_difference": -10.1, "mean_absolute_difference_as_percent_of_the_mean_size": 3.8, "mean_absolute_difference_in_changes_between_members_as_percent_of_their_mean_size": 4.7}}}]}